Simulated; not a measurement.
{"material": "amorphous SiO₂/largely crystalline HfO₂ with an oxide layer of 50% Nb and 50% P", "family": "dipole layers between amorphous silica and largely crystalline hafnia", "design": {"dopant": "P", "codopant": "Nb", "share": 50}, "added_cations_1e14_per_cm2": {"Nb": 3.63, "P": 3.63}, "method": "Learned potentials made this structure. NEP89 quenched the two films, and PET-MAD relaxed them, and then, with every mass set to 25 u, melted the middle of the stack at 5000 K, held it at 3200 K for 4.5 ps, cooled it to 1400 K in 9 ps and then to 100 K, and relaxed it. r²SCAN at 500 eV (PAW, Γ point, dipole correction) then relaxed it for up to 12 steps, towards 0.12 eV/Å. Atoms tagged 0 stayed where the potentials put them, and those tagged 2 moved as one body. The undoped stacks' and crystalline oxides' values were calculated beforehand in the DFT code, with the same PAW files. A threshold shift is the vacuum step of a blank, which is the same stack with a layer of HfO₂, less this stack's. In trials with P alone, no chain of bonds joined the silica to the hafnia in 3 of 16 cells. The shift of such a cell is that of two separate faces with the oxide between them, and not of a bonded gate stack.", "check_against_measurements": "This method missed its check: for six elements, differences between mean shifts were 0.32 V off, where 0.25 was allowed and predicting no change gives 0.44. That supports a large change's direction, and not its size. The other quantities are unchecked. No measured shift was compared for Nb. No measured shift was compared for P.", "limits": "There is no silicon channel, gate metal or fixed charge, and the layer was put at the interface by hand. The potentials have no explicit long-range electrostatics. PET-MAD's energies favour large dipoles more than r²SCAN's do, so it probably exaggerates differences between layers. The slab's free faces can set its gap. The melt's height is fixed by an assumed volume for each oxide, which the added thickness mostly repeats.", "note": "This is one small glass. Its step scatters from glass to glass by 0.6 to 1.2 V, depending on the layer, so only the mean of many is a prediction. A state's shares are as the DFT code divides it among the atoms, and another division would give other shares.", "zero_of_the_shifts": "The blank only adds HfO₂ to HfO₂, which should shift nothing, yet its vacuum step lies 0.26 ± 0.05 V from that of the stack with no layer, for an unknown cause. So the zero of these shifts is unsure by about that much, and those from the blank were mostly more negative than the measured ones.", "threshold_shift_of_all_cells_V": {"mean": -0.368, "standard_error": 0.099, "cells": 125, "mean_from_the_stack_with_no_layer": -0.098}, "r2SCAN": {"vacuum_step_hafnia_less_silica_eV": -0.878, "slab_gap_eV": 2.154, "highest_filled_state_shares": {"O": 0.94, "Si": 0.0, "Hf": 0.05, "P": 0.01, "Nb": 0.0}, "lowest_empty_state_shares": {"O": 0.3, "Si": 0.02, "Hf": 0.0, "P": 0.01, "Nb": 0.66}, "threshold_shift_V": -0.584, "largest_force_left_eV_per_angstrom": 0.069, "dopants": {"Nb": {"effective_coordination_number": 5.02, "oxygen_bond_angstrom": 1.945, "share_of_its_oxygens_on_Si": 0.16, "share_of_its_oxygens_on_Hf": 0.53}, "P": {"effective_coordination_number": 3.87, "oxygen_bond_angstrom": 1.534, "share_of_its_oxygens_on_Si": 0.31, "share_of_its_oxygens_on_Hf": 0.38}}, "Si_O_Si_bridges": 44, "oxygens_on_one_Si": 8, "O_O_bonds": 0}, "structure_from_the_learned_potentials": {"cell_angstrom": [10.5, 10.5, 30.0], "elements": "O Si O O O O O O O O O O O Si Si Si O O Si Si O O O O Si Si O Si Si O Si O Si O O O O Si O Si Si O O O Si O O O O O Si O O O O O O O Si O Si O Si O O Si Si Si Si O O O Hf O O Hf Hf O O O O O O O O O O O O Hf O O O Hf O Hf O O O O O O Hf O Hf O O Hf Hf Hf O O Hf O O O Hf Hf O O O O Hf O Hf Hf O Hf O Hf O Hf O O Hf Hf O O O Hf O O O Hf P O O O O P O O O O Nb O O Nb P O O O O Nb O O O Nb O O O P", "tags": "0110011100010000110011011111000110010011100000101001011000011110001100111112112222211121222111121121222111221121222211221121212211222112221112121111111111111111111111111111", "positions_angstrom": [[9.02, 7.674, 5.958], [10.075, 1.478, 13.522], [2.743, 4.797, 9.458], [6.569, 7.898, 8.568], [5.704, 0.952, 7.609], [3.137, 7.492, 10.559], [1.898, 3.477, 18.994], [2.733, 1.894, 9.367], [7.184, 9.766, 6.02], [5.627, 4.313, 5.392], [6.888, 3.154, 7.276], [0.18, 4.61, 12.545], [9.786, 10.264, 5.917], [10.114, 6.482, 6.296], [3.222, 9.884, 6.238], [6.782, 3.162, 5.648], [0.466, 5.532, 17.262], [1.004, 8.39, 14.575], [4.653, 4.762, 6.657], [9.652, 3.538, 5.932], [5.692, 5.59, 10.199], [0.016, 8.228, 12.122], [3.261, 10.345, 7.79], [6.02, 2.854, 9.583], [5.691, 4.015, 10.684], [2.275, 6.358, 9.711], [1.866, 9.824, 10.004], [8.989, 7.8, 11.939], [9.175, 4.836, 8.554], [6.327, 1.685, 5.158], [5.993, 0.391, 6.085], [6.738, 10.088, 9.875], [0.896, 9.101, 13.156], [0.166, 2.249, 5.791], [3.303, 5.57, 6.233], [8.947, 6.207, 11.714], [5.41, 5.811, 7.623], [2.508, 6.942, 6.65], [4.2, 3.518, 11.083], [7.194, 2.265, 12.505], [7.666, 8.928, 9.241], [2.224, 7.022, 8.242], [3.272, 8.268, 6.157], [9.987, 6.098, 7.888], [8.67, 9.215, 6.448], [1.891, 0.118, 5.616], [8.421, 8.38, 10.549], [4.352, 3.371, 7.494], [6.298, 1.106, 11.829], [10.084, 5.055, 5.485], [0.534, 0.724, 6.32], [9.732, 4.357, 9.994], [1.067, 7.062, 5.938], [4.27, 9.978, 10.781], [6.798, 3.69, 11.846], [8.748, 9.251, 8.07], [8.274, 3.358, 5.076], [9.363, 3.619, 7.515], [5.638, 2.512, 8.082], [1.625, 3.206, 11.213], [5.809, 10.211, 11.193], [5.43, 0.12, 14.704], [10.205, 5.353, 11.176], [4.597, 10.316, 5.518], [0.81, 0.624, 7.949], [6.348, 6.304, 8.823], [2.868, 3.317, 10.177], [2.932, 9.061, 10.978], [2.168, 0.381, 8.839], [7.698, 5.417, 8.818], [5.938, 9.12, 12.427], [0.883, 6.248, 10.527], [7.507, 7.938, 19.405], [7.636, 6.05, 20.607], [7.309, 8.893, 21.313], [1.979, 0.79, 24.491], [2.155, 4.757, 20.578], [7.404, 4.318, 18.025], [3.728, 7.189, 24.923], [3.728, 9.996, 24.863], [7.226, 9.998, 24.871], [7.229, 1.939, 24.922], [3.728, 4.747, 24.869], [6.758, 0.928, 20.968], [6.916, 3.626, 21.297], [5.213, 4.314, 19.419], [8.968, 4.793, 22.915], [2.181, 8.894, 19.295], [8.977, 7.515, 23.107], [8.977, 0.793, 24.494], [5.476, 10.041, 22.91], [0.308, 3.754, 21.244], [3.656, 6.108, 20.968], [5.28, 2.412, 20.479], [0.989, 6.508, 20.214], [1.978, 6.041, 24.496], [2.341, 6.06, 15.795], [3.817, 3.669, 16.783], [8.967, 10.042, 22.909], [8.89, 2.183, 20.277], [7.226, 4.749, 24.877], [5.477, 4.793, 22.914], [5.479, 0.792, 24.495], [5.387, 1.917, 18.663], [5.658, 5.486, 20.915], [3.768, 8.773, 21.244], [3.728, 1.937, 24.921], [0.229, 3.378, 23.395], [2.195, 10.215, 20.846], [8.897, 5.434, 17.397], [1.976, 4.789, 22.913], [6.278, 9.471, 18.948], [3.73, 8.627, 23.392], [1.979, 2.262, 23.104], [5.478, 7.514, 23.11], [1.975, 10.038, 22.908], [3.632, 7.393, 19.358], [8.767, 4.332, 20.727], [0.226, 9.997, 24.861], [0.229, 7.189, 24.921], [7.118, 7.076, 17.482], [0.404, 8.892, 21.246], [0.229, 8.626, 23.391], [9.708, 4.33, 19.011], [7.228, 3.382, 23.398], [8.702, 0.263, 20.888], [7.23, 7.191, 24.924], [3.729, 3.378, 23.395], [0.622, 0.846, 20.37], [0.186, 2.499, 19.313], [0.23, 1.938, 24.92], [8.977, 6.043, 24.498], [5.48, 2.265, 23.109], [3.678, 3.464, 21.324], [5.518, 9.819, 20.698], [5.479, 6.042, 24.499], [8.978, 2.266, 23.107], [0.227, 4.747, 24.866], [9.084, 9.408, 19.47], [5.722, 3.486, 17.522], [9.82, 1.651, 15.111], [1.978, 7.512, 23.106], [8.176, 8.249, 13.287], [7.228, 8.632, 23.395], [5.78, 6.892, 16.704], [7.739, 0.062, 14.851], [9.387, 6.721, 15.75], [10.1, 1.866, 17.498], [4.603, 7.509, 17.444], [6.552, 1.117, 15.093], [9.213, 3.818, 16.08], [1.157, 3.188, 16.094], [8.793, 1.93, 12.606], [9.272, 6.996, 18.815], [0.266, 8.031, 19.476], [0.658, 8.257, 17.488], [6.013, 7.794, 15.361], [0.655, 7.132, 16.04], [1.453, 3.693, 12.699], [5.57, 7.294, 19.948], [0.066, 10.496, 13.219], [6.525, 1.815, 16.396], [5.651, 5.466, 16.288], [6.68, 9.04, 14.147], [6.68, 2.274, 14.053], [2.592, 4.296, 13.363], [2.851, 5.731, 18.584], [2.301, 4.652, 17.035], [3.952, 0.77, 20.676], [0.888, 2.402, 13.333], [2.37, 9.23, 12.483], [10.21, 2.693, 16.212]]}, "structure_after_r2SCAN": {"cell_angstrom": [10.5, 10.5, 30.0], "elements": "O Si O O O O O O O O O O O Si Si Si O O Si Si O O O O Si Si O Si Si O Si O Si O O O O Si O Si Si O O O Si O O O O O Si O O O O O O O Si O Si O Si O O Si Si Si Si O O O Hf O O Hf Hf O O O O O O O O O O O O Hf O O O Hf O Hf O O O O O O Hf O Hf O O Hf Hf Hf O O Hf O O O Hf Hf O O O O Hf O Hf Hf O Hf O Hf O Hf O O Hf Hf O O O Hf O O O Hf P O O O O P O O O O Nb O O Nb P O O O O Nb O O O Nb O O O P", "tags": "0110011100010000110011011111000110010011100000101001011000011110001100111112112222211121222111121121222111221121222211221121212211222112221112121111111111111111111111111111", "positions_angstrom": [[9.02, 7.674, 5.958], [10.031, 1.52, 13.586], [2.687, 4.808, 9.508], [6.569, 7.898, 8.568], [5.704, 0.952, 7.609], [3.097, 7.513, 10.584], [1.613, 3.678, 19.098], [2.718, 1.9, 9.363], [7.184, 9.766, 6.02], [5.627, 4.313, 5.392], [6.888, 3.154, 7.276], [0.183, 4.646, 12.526], [9.786, 10.264, 5.917], [10.114, 6.482, 6.296], [3.222, 9.884, 6.238], [6.782, 3.162, 5.648], [0.25, 5.582, 17.332], [0.904, 8.426, 14.651], [4.653, 4.762, 6.657], [9.652, 3.538, 5.932], [5.69, 5.583, 10.193], [-0.062, 8.268, 12.186], [3.261, 10.345, 7.79], [6.012, 2.857, 9.581], [5.676, 4.01, 10.692], [2.241, 6.384, 9.729], [1.841, 9.832, 10.003], [8.922, 7.819, 11.984], [9.175, 4.836, 8.554], [6.327, 1.685, 5.158], [5.993, 0.391, 6.085], [6.69, 10.074, 9.873], [0.831, 9.128, 13.224], [0.166, 2.249, 5.791], [3.303, 5.57, 6.233], [8.911, 6.224, 11.736], [5.41, 5.811, 7.623], [2.508, 6.942, 6.65], [4.185, 3.51, 11.08], [7.161, 2.252, 12.536], [7.654, 8.935, 9.251], [2.224, 7.022, 8.242], [3.272, 8.268, 6.157], [9.987, 6.098, 7.888], [8.67, 9.215, 6.448], [1.891, 0.118, 5.616], [8.396, 8.392, 10.568], [4.352, 3.371, 7.494], [6.302, 1.079, 11.838], [10.084, 5.055, 5.485], [0.534, 0.724, 6.32], [9.726, 4.376, 10.001], [1.067, 7.062, 5.938], [4.218, 10.008, 10.814], [6.769, 3.674, 11.862], [8.748, 9.251, 8.07], [8.274, 3.358, 5.076], [9.363, 3.619, 7.515], [5.638, 2.512, 8.082], [1.616, 3.153, 11.255], [5.772, 10.191, 11.209], [5.241, 0.125, 14.433], [10.175, 5.394, 11.179], [4.597, 10.316, 5.518], [0.81, 0.624, 7.949], [6.348, 6.304, 8.823], [2.837, 3.313, 10.202], [2.883, 9.082, 11.017], [2.168, 0.381, 8.839], [7.698, 5.417, 8.818], [5.894, 9.052, 12.388], [0.827, 6.31, 10.513], [7.283, 8.013, 19.491], [7.419, 6.142, 20.68], [7.127, 9.0, 21.433], [1.792, 0.953, 24.628], [1.94, 4.913, 20.709], [7.175, 4.291, 17.555], [3.541, 7.352, 25.059], [3.54, 10.159, 25.0], [7.039, 10.161, 25.008], [7.042, 2.102, 25.058], [3.541, 4.91, 25.005], [6.584, 1.036, 21.104], [6.737, 3.746, 21.433], [5.127, 4.422, 19.463], [8.781, 4.956, 23.052], [1.957, 8.998, 19.448], [8.79, 7.678, 23.244], [8.79, 0.956, 24.63], [5.29, 10.204, 23.046], [0.111, 3.912, 21.348], [3.436, 6.258, 21.07], [5.127, 2.516, 20.588], [0.708, 6.628, 20.356], [1.791, 6.204, 24.632], [2.156, 6.138, 15.91], [3.508, 3.625, 16.873], [8.78, 10.205, 23.046], [8.754, 2.251, 20.472], [7.039, 4.912, 25.013], [5.29, 4.956, 23.051], [5.292, 0.954, 24.632], [5.303, 1.997, 18.789], [5.41, 5.576, 21.017], [3.583, 8.909, 21.37], [3.541, 2.1, 25.058], [0.042, 3.54, 23.532], [2.005, 10.346, 20.968], [8.665, 5.526, 17.395], [1.789, 4.952, 23.05], [6.058, 9.563, 19.086], [3.543, 8.79, 23.529], [1.792, 2.425, 23.24], [5.291, 7.677, 23.246], [1.788, 10.2, 23.045], [3.437, 7.549, 19.451], [8.577, 4.465, 20.896], [0.039, 10.16, 24.998], [0.042, 7.352, 25.058], [6.833, 7.117, 17.569], [0.169, 9.088, 21.368], [0.042, 8.789, 23.528], [9.29, 4.424, 19.09], [7.041, 3.545, 23.535], [8.495, 0.331, 21.017], [7.042, 7.354, 25.06], [3.542, 3.541, 23.532], [0.567, 1.008, 20.306], [-0.074, 2.639, 19.367], [0.043, 2.101, 25.057], [8.79, 6.206, 24.635], [5.293, 2.428, 23.246], [3.554, 3.668, 21.424], [5.328, 9.936, 20.837], [5.292, 6.205, 24.636], [8.791, 2.429, 23.244], [0.04, 4.91, 25.003], [8.882, 9.494, 19.571], [5.418, 3.532, 17.558], [9.708, 1.713, 15.157], [1.791, 7.674, 23.242], [8.082, 8.251, 13.328], [7.041, 8.794, 23.532], [5.473, 7.021, 16.804], [7.474, 0.038, 15.03], [9.201, 6.878, 15.84], [9.795, 2.065, 17.549], [4.374, 7.77, 17.547], [6.266, 1.104, 15.057], [9.135, 3.984, 15.959], [1.017, 3.229, 16.2], [8.761, 1.938, 12.636], [9.052, 7.115, 18.847], [0.03, 8.157, 19.572], [0.52, 8.31, 17.615], [5.783, 7.855, 15.416], [0.491, 7.212, 16.143], [1.432, 3.707, 12.719], [5.365, 7.38, 20.063], [0.033, 10.543, 13.284], [5.945, 1.765, 16.332], [5.148, 5.618, 16.438], [6.552, 9.024, 14.168], [6.632, 2.262, 14.077], [2.578, 4.315, 13.362], [2.669, 5.875, 18.698], [2.1, 4.745, 17.177], [3.78, 0.906, 20.797], [0.83, 2.462, 13.402], [2.298, 9.242, 12.515], [10.046, 2.819, 16.231]]}, "run_times": ["melt and quench of 2 cells with the learned potential PET-MAD, 64 runs (172 atoms): 2,159 to 6,848 s each on 4 vCPUs (AMD EPYC, Intel Xeon).", "r²SCAN relaxation, 127 runs (172 atoms): 137 to 785 s each on 16 vCPUs (AMD EPYC, Intel Xeon).", "HSE06 single point, 4 runs (172 atoms): 536 to 922 s each on 16 vCPUs (AMD EPYC, Intel Xeon)."]}